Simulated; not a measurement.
{"formula": "Ba2LuCu3O6", "space_group": "P4/mmm", "property": "orbital make-up of the electronic states", "method": {"name": "r²SCAN+U (U = 3 eV on Cu), with Löwdin's projections of the states", "program": "our DFT code", "known_error": "In our tests on eleven compounds of Cr to Ni, VASP's U, which acts on other orbitals than our DFT code's, gave the d states 1 to 9 points more of the valence edge, in one made the lowest empty state another band's, and moved the d states' centre up by up to 0.4 eV and the anion's p down by up to 0.6 in the five where those were compared, while another choice of orbitals often changes a share by 10 to 60% of itself."}, "notes": ["Our DFT code projects the states on free atoms' orbitals, made orthogonal by Löwdin's method, and our own script averages over energy, so counts and shares are approximate.", "A shell's centre is the mean energy of the middle 80% of its filled states, over all its element's atoms, and its marks are the means around their 10% and 90% points. Its count includes its share of the bonds, so a formally empty shell has one too.", "What a shell has below the lowest energy that is counted, as in the 2s bands of N, O and F, is left out, so its count can be short.", "Energies are from the valence-band top, and states are counted down to −12 eV, or −17 for Ba 5p. A shell may have gaps between its marks, so its centre is a mean and needn't be a level. Weight in a distant band can pull a mark far out, and the centre too.", "The U lowers the filled states of the shell that it acts on and raises the empty ones, so these figures depend on its size.", "The shares of the highest filled and the lowest empty state are means over any states that are degenerate with them. Those within 0.3 eV can differ, since a flatter band nearby can outweigh that state.", "The rest of the states lies in shells that aren't named, such as most elements' outer s, or in no orbital, as between the atoms. Most metals' empty p shells aren't projected on, so their neighbours' counts and shares take in part of that weight.", "The empty d shell of Ba is projected on for the shares, and not for the counts.", "The d shells of Ba and Lu are wide enough to take in part of the neighbours' states, so their weight in the filled states can be too high.", "r²SCAN puts Lu's filled 4f levels too high, so their centre is too shallow.", "These states are calculated without spin–orbit coupling, which would split Ba 5p and Lu 4f.", "The remaining notes are on the crystal's structure and ground state.", "In our tests on ten oxides and oxychlorides of divalent Cu, the gap in r²SCAN with a U missed measured ones by 0.4 eV on average, and was from 1.0 too narrow to 0.4 too wide.", "r²SCAN+U can choose the wrong magnetic order, or give one to a crystal that really has none."], "caution": "The crystal's structure or ground state is in some doubt; see the notes after the results.", "structure": {"cell": {"a": 3.836, "c": 11.857}, "sites": [["Ba", "2g", 0, 0, 0.304], ["Lu", "1a", 0, 0, 0], ["Cu", "1d", 0.5, 0.5, 0.5], ["Cu", "2h", 0.5, 0.5, 0.1346], ["O", "2h", 0.5, 0.5, 0.3472], ["O", "4i", 0, 0.5, 0.1172]], "relaxed_in": "r²SCAN+U (U = 3 eV on Cu)", "starting_structure": "a measured one from the Crystallography Open Database"}, "values": {"filled_shells": {"Ba 5p": {"electrons_per_atom": 5.9, "centre_eV": -11.44, "lower_mark_eV": -11.8, "upper_mark_eV": -10.4}, "Lu 5d": {"electrons_per_atom": 1.2, "centre_eV": -3.82, "lower_mark_eV": -6.3, "upper_mark_eV": -1.8}, "Lu 4f": {"electrons_per_atom": 14.0, "centre_eV": -3.03, "lower_mark_eV": -3.3, "upper_mark_eV": -2.6}, "Cu 3d": {"electrons_per_atom": 9.4, "centre_eV": -3.46, "lower_mark_eV": -5.6, "upper_mark_eV": -1.3}, "O 2p": {"electrons_per_atom": 5.2, "centre_eV": -2.75, "lower_mark_eV": -5.6, "upper_mark_eV": -0.8}}, "shares_within_0.3_eV_of_the_valence_band_top_percent": {"O 2p": 63, "Cu 3d": 30, "Ba 5d": 3, "the rest": 4}, "shares_within_0.3_eV_of_the_conduction_band_bottom_percent": {"Cu 3d": 66, "O 2p": 19, "Lu 5d": 1, "the rest": 14}, "shares_of_the_highest_filled_state_percent": {"O 2p": 66, "Cu 3d": 28, "Ba 5d": 1, "the rest": 4}, "shares_of_the_lowest_empty_state_percent": {"Cu 3d": 69, "O 2p": 15, "Lu 5d": 1, "the rest": 16}}, "ground_state": {"method": "r²SCAN+U", "program": "our DFT code", "energy_above_hull_meV_per_atom": 4, "magnetic_order": "antiferromagnetic"}, "notes_on_the_results": {"notes": ["The highest energy at which Ba 5p holds most of the states is −10.95 eV, and the next band begins 3.65 eV above that.", "The remaining notes are on the crystal's structure and ground state.", "The electrons with a U may settle in several states, and this is the lowest that a search found in this cell."]}, "run_times": {"this_property": ["Our DFT code, r²SCAN+U single point with density of states, 2 runs (24 atoms, 108 k-points, 500-point k-mesh for the density of states, spin-polarised): 53 to 59 s each on 16 vCPUs (AMD EPYC).", "Of these, the runs added for the analysis of the shells (methods run: r²SCAN+U) used 14 vCPU-minutes.", "Of these, the runs added for the analysis of the band edges (methods run: r²SCAN+U) used 16 vCPU-minutes.", "A calculation may also rest on runs that weren't added for it."]}}